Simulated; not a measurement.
{"formula": "Sc2Pt4AlSn", "space_group": "Amm2", "property": "Mössbauer parameters", "of": {"nucleus": "119Sn"}, "method": {"name": "r²SCAN", "program": "dft", "known_error": "In our tests its isomer shifts missed 27 measured ones by 0.12 mm/s on average, and its splittings were typically a quarter off, and too large for tin(II)."}, "notes": ["The parameters are for atoms at rest. Velocities are for the γ ray of 23.87 keV. The splitting has the sign of eQVzz, for the excited level's tabulated quadrupole moment Q of −132 mb (Stone, IAEA, INDC(NDS)-0833, 2021).", "The isomer shift is against CaSnO₃ or SnO₂, from the density at the nucleus by a straight line that is fitted to the measured shifts of 27 sites. How well it ranks similar crystals hasn't been tested.", "Spin–orbit coupling is left out, which can move the gradients at and beside Pt and Sn. In our tests it moved some heavy elements' by next to nothing, and Bi's in Bi₂Se₃ by over half."], "structure": {"cell": {"a": 7.267, "b": 3.463, "c": 11.155}, "sites": [["Sc", "2a", 0, 0, 0], ["Sc", "2b", 0.5, 0, 0.0566], ["Pt", "4c", 0.1933, 0, 0.6559], ["Pt", "4c", 0.2875, 0, 0.41], ["Al", "2a", 0, 0, 0.2721], ["Sn", "2b", 0.5, 0, 0.7843]], "relaxed_in": "r²SCAN", "starting_structure": "a calculated one from the Open Quantum Materials Database"}, "values": {"sites": {"Sn": {"isomer_shift_mm_per_s": 1.59, "quadrupole_splitting_mm_per_s": -1.25, "Vzz_1e21_V_per_m2": 14.9, "asymmetry": 0.21, "Vzz_axis": "along b"}}}, "ground_state": {"method": "r²SCAN", "program": "dft", "energy_above_hull_meV_per_atom": 87, "magnetic_order": "none"}, "notes_on_the_results": {"notes": ["By Löwdin's projections, Sn's valence shell holds 1.43 s and 2.95 p electrons, of which the p orbital along the axis of Vzz holds 0.85 electrons, and the two across it 1.05 each on average. These counts move charge from anions to cations, so they compare only between sites with like neighbours, and to about 0.03 electron. In our tests an imbalance of under 0.2 electron followed the gradient poorly. In a few test crystals an s electron was worth about +3.6 mm/s of shift, and a p electron −0.4."]}, "run_times": {"this_property": ["r²SCAN single point with electric field gradients, 2 runs (8 atoms): 19 s (1,296 k-points) and 33 s (3,024 k-points) on 16 vCPUs (AMD EPYC).", "r²SCAN single point (8 atoms, 750 k-points): 56 s on 4 vCPUs (AMD EPYC).", "Together these used 18 vCPU-minutes."]}}